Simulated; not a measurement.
{"formula": "NH4VO(PO4)·H2O", "space_group": "P2_1", "property": "relaxed structure and formation energy", "method": {"name": "r²SCAN+U+rVV10 (U = 1 eV on V)", "program": "dft", "known_error": "On molecular and organic crystals with hydrogen in our tests, none with a Hubbard U, it put 14 formation energies 0.1 eV per atom below their measured enthalpies, and made volumes 5% too small, on average. Its competing phases and elements may have used one too. Put on one zero, their energies agreed within 0.13 meV per atom in nine of ten, but about one magnetic run in fifty ended in another state."}, "notes": ["The hull is built from a list of measured and predicted phases of these elements, in the same method. Most of those were relaxed by a learned potential and then loosely by DFT, which in a few left the potential's cell as it was.", "The energies of the metals with a U, and of O₂, F₂ and Cl₂, each have a shift that is fitted to measured formation enthalpies.", "The formation energy leaves out zero-point energy, which matters with so much hydrogen, and in our tests those of compounds rich in N–H bonds lay 0.06 to 0.19 eV per atom below their measured enthalpies.", "A label such as H1 counts that element's sites, in the structure's order.", "The formation energy is relative to N₂ molecules, H₂ molecules, V's fitted energy, black P (measured enthalpies usually start from red P or else from white P, which lies higher) and O₂'s fitted energy.", "In our tests on six oxides and oxyhalides of Ti or V with one d electron, the gap in r²SCAN with a U was 0.1 to 0.7 eV too narrow in three, but about 0.8 too wide in the three whose measured gaps are only 0.1 to 0.2 eV.", "r²SCAN+U+rVV10 can choose the wrong magnetic order, or give one to a crystal that really has none.", "A U can give moments to a compound with one d electron that really has none, as it does the metal SrVO₃, and VO₂, whose ions really pair."], "caution": "Some of these results are doubtful; see the notes after them.", "values": {"formation_energy_eV_per_atom": -1.542, "energy_above_hull_meV_per_atom": 19, "band_gap_eV": 2.3, "gap_is_direct": false, "least_direct_gap_eV": 2.32, "density_g_per_cm3": 2.43, "volume_Å3_per_atom": 9.01, "magnetic_order": "ferromagnetic", "kind_of_order_is_decided_in_this_method": false, "net_moment_μB_per_formula_unit": 1.0, "dimensions_of_bonding": 1, "is_polar": true, "nearest_neighbours_Å": {"H–O": 0.98, "N–H": 1.02, "P–O": 1.5, "V–O": 1.61}, "neighbours": {"N": "4 H (1 at 1.02, 2 at 1.03 and 1 at 1.04 Å)", "H1": "1 O at 0.99 Å, facing 1 O at 1.72 Å (O–H···O 162°)", "H2": "1 N at 1.02 Å, facing 1 O at 2.29 Å (N–H···O 136°)", "H3 and H6": "1 N at 1.03 Å, facing 1 O at 1.76 to 1.82 Å (N–H···O 163 to 168°)", "H4": "1 N at 1.04 Å, facing 1 O at 1.71 Å (N–H···O 174°)", "H5": "1 O at 0.98 Å, facing 1 O at 1.92 Å (O–H···O 167°)", "V": "6 O (1 at 1.61, 4 at 1.93 to 2.11 and 1 at 2.40 Å) [VO₆ octahedron, uneven bonds, angles 66 to 105°]", "P": "4 O at 1.50 to 1.60 Å", "O1": "1 P at 1.50 Å", "O2": "2 H at 0.98 and 0.99 Å (109° apart) and 1 V at 2.11 Å", "O3": "1 V at 1.61 Å", "O4": "1 P at 1.60 Å and 2 V at 1.99 and 2.40 Å", "O5 and O6": "1 P at 1.53 to 1.55 Å and 1 V at 1.93 to 1.97 Å (P–O–V 107 to 138°)"}, "shortest_distances_of_other_pairs_Å": {"V–V": 3.99}, "lowest_mixture_of_other_formulas": [{"formula": "VPO4·H2O", "space_group": "C2/c", "share_of_atoms": 0.4, "formation_energy_eV_per_atom": -2.099, "structure_is_by_analogy": true}, {"formula": "(NH4)2HPO4", "space_group": "P2_1/c", "share_of_atoms": 0.356, "formation_energy_eV_per_atom": -1.111, "structure_is_from": "the Materials Project"}, {"formula": "V(OH)3", "space_group": "R-3", "share_of_atoms": 0.156, "formation_energy_eV_per_atom": -1.631, "structure_is_by_analogy": true}, {"formula": "H2O", "space_group": "R-3", "share_of_atoms": 0.067, "formation_energy_eV_per_atom": -1.085, "structure_is_from": "the Materials Project"}, {"formula": "N2", "share_of_atoms": 0.022}], "energy_above_that_mixture_meV_per_atom": 19}, "measured": ["The calculation began from the structure of COD 4323043 (doi:10.1021/ic971481z).", "Measured: volume 9.38 Å³/atom (298 K, diffraction)."], "structure": {"cell": {"a": 7.666, "b": 4.715, "c": 8.42, "beta": 117.31}, "sites": [["N", "2a", 0.1391, 0, -0.1332], ["H", "2a", 0.0676, 0.0411, 0.419], ["H", "2a", 0.0128, 0.9752, 0.7514], ["H", "2a", 0.1316, 0.18, -0.0665], ["H", "2a", 0.1573, 0.8212, -0.0542], ["H", "2a", 0.243, 0.9339, 0.3807], ["H", "2a", 0.2566, 0.0206, 0.8392], ["V", "2a", 0.3534, 0.4099, 0.5885], ["P", "2a", 0.3867, 0.4648, 0.2198], ["O", "2a", 0.1915, 0.5098, 0.0603], ["O", "2a", 0.1812, 0.1007, 0.4019], ["O", "2a", 0.155, 0.5457, 0.5769], ["O", "2a", 0.3923, 0.5987, 0.396], ["O", "2a", 0.4371, 0.1483, 0.2463], ["O", "2a", 0.4418, 0.133, 0.7852]], "relaxed_in": "r²SCAN+U+rVV10 (U = 1 eV on V)", "before_relaxation": {"source": "a measured one from the Crystallography Open Database", "space_group": "P2_1", "cell": {"a": 6.776, "b": 4.915, "c": 8.454, "beta": 91.09}, "sites": [["N", "2a", 0.1765, 0, 0.011], ["H", "2a", 0.0655, 0.205, 0.5004], ["H", "2a", 0.0813, 0.9849, 0.9369], ["H", "2a", 0.153, 0.144, 0.0737], ["H", "2a", 0.1826, 0.8478, 0.0701], ["H", "2a", 0.2388, 0.966, 0.5285], ["H", "2a", 0.2773, 0.0211, 0.9655], ["V", "2a", 0.3596, 0.4365, 0.6597], ["P", "2a", 0.3668, 0.4844, 0.2772], ["O", "2a", 0.1661, 0.5209, 0.1985], ["O", "2a", 0.1669, 0.1279, 0.5622], ["O", "2a", 0.1833, 0.5745, 0.7525], ["O", "2a", 0.3736, 0.6051, 0.4483], ["O", "2a", 0.4191, 0.1818, 0.2777], ["O", "2a", 0.4725, 0.1561, 0.8053]]}}, "notes_on_the_results": {"notes": ["DFT reaches this structure both by itself and after a learned potential has taken the relaxation's first steps. No distortion of lower symmetry was looked for, except any that an order of spins or orbitals brings, so the crystal may be unstable against one.", "The lowest orders that were compared lie within 1 meV per magnetic atom of each other, so in this method the crystal would order only below about 10 K, if at all, unless other pairs of spins couple more strongly.", "The crystal's relaxation moved far from the starting structure.", "Its cell's a ends 13% longer than in the measured structure from which it began, which is beyond the usual error.", "Through its 6 O, V shares an edge with 1 P, and corners with 2 V (V–O–V 131°) and 2 P. Through its 4 O, P shares an edge with 1 V, and corners with 2 V. That count leaves out N.", "The strongest bonds, judged by their lengths, form chains and separate NH₄ groups, and the shortest contact between those is H–O at 1.71 Å. Between atoms other than H it is O–O at 2.68 Å.", "Another structure of this formula, in space group P2_1 too, is level with the crystal, and has nearly the same volume.", "The magnetic order is undecided, since the lowest states are too close to rank with confidence.", "Occupations of the d shells' natural orbitals, out of 1 for each spin, with U = 1 eV on V: V, majority 0.99, 0.36, 0.29, 0.28, 0.23 and minority 0.31, 0.24, 0.23, 0.21, 0.08.", "The electrons with a U may settle in several states, and this is the lowest that a search found in this cell.", "The band gap is indirect, from a point near k = (0.02, 0.27, −0.48) to the zone-boundary point k = (0.5, 0, −0.5). Both edges of the gap belong to the majority spin. The least direct gap within one spin lies at a point near k = (0.5, 0.2, −0.5). Here k is in the reciprocal axes of the conventional cell."]}, "run_times": {"relaxation_and_ground_state": ["The learned potential PET-OMat, first guess at the structure, which DFT may not use (30 atoms): 23 s on 4 vCPUs (AMD EPYC).", "r²SCAN+U+rVV10 single point, 27 runs: from 6 s (30 atoms, 45 k-points, light settings) to 57 s (60 atoms, 48 k-points, spin-polarised, light settings) on 16 vCPUs (AMD EPYC), summing to 8.1 min.", "r²SCAN+U+rVV10 search for the lowest filling of the orbitals, 3 runs (30 atoms, 12 k-points, spin-polarised, light settings): 22 to 34 s each on 4 vCPUs (AMD EPYC), summing to 87 s.", "r²SCAN+U+rVV10 relaxation, 11 runs (spin-polarised): from 13 s (30 atoms, 24 k-points, 2 steps) to 2.0 min (60 atoms, 18 k-points, 24 steps) on 16 vCPUs (AMD EPYC), summing to 9.2 min.", "r²SCAN+U+rVV10 single point with band energies, 2 runs (30 atoms, 144 k-points, spin-polarised): 39 s (bands at 28 k-points) and 67 s (bands at 99 k-points) on 16 vCPUs (AMD EPYC).", "Together these used 5.2 vCPU-hours."]}}